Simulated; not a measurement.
{"formula": "NpSeF", "space_group": "P-6m2", "property": "relaxed structure and formation energy", "method": {"name": "r²SCAN", "program": "dft", "known_error": "On compounds of Pa to Cm in our tests, with or without rVV10, it missed over 50 measured formation enthalpies by 0.07 to 0.08 eV per atom and 147 volumes by 2.2% on average."}, "notes": ["A learned potential took the relaxation's first steps, and DFT finished it. No distortion of lower symmetry was looked for, except any that an order of spins or orbitals brings, so the crystal may be unstable against one.", "The values with spin–orbit coupling rest on a further run, with no atom moved and the spins started along c. All the others leave it out. With Pa to Cm we haven't tested the coupling's effect on the formation energy against measurement, and it can differ much between functionals and between programs.", "The hull is built from a list of measured and predicted phases of these elements, in the same method. Most of those were relaxed by a learned potential and then loosely by DFT, which in a few left the potential's cell as it was.", "In our tests the cohesive energies of Th to Cm missed by up to 1 eV per atom.", "The formation energy is relative to α-Np, trigonal Se and F₂ molecules.", "Our list of phases has no other structure of this formula, so none was compared.", "A partly filled 5f shell has several states in r²SCAN, and a calculation can end in one that is up to 0.1 eV per atom above the lowest, with another gap and another ranking of the magnetic orders.", "The moments on neptunium are the spins alone, without the orbital moment, which opposes the spin and is usually as large or larger. The real moments on neptunium, and their order, may be quite different, or they may vanish.", "Neptunium has no stable isotope, so this crystal is radioactive.", "Its two gaps alone don't show whether spin–orbit coupling has inverted the bands.", "With spin–orbit coupling a gap in r²SCAN is usually too narrow, unless the bands are inverted, so it needn't be nearer the real one than the gap without.", "r²SCAN can choose the wrong magnetic order, or give one to a crystal that really has none."], "values": {"formation_energy_eV_per_atom": -2.968, "energy_above_hull_meV_per_atom": 0, "cohesive_energy_eV_per_atom": 5.56, "band_gap_eV": 0.55, "gap_is_direct": true, "least_direct_gap_eV": 0.55, "density_g_per_cm3": 9.12, "volume_Å3_per_atom": 20.33, "magnetic_order": "antiferromagnetic", "kind_of_order_is_decided_in_this_method": true, "net_moment_μB_per_formula_unit": 0.0, "formation_energy_with_spin_orbit_eV_per_atom": -2.89, "band_gap_with_spin_orbit_eV": 0.29, "dimensions_of_bonding": 3, "is_polar": false, "nearest_neighbours_Å": {"Np–F": 2.4, "Np–Se": 3.15}, "neighbours": {"Np": "3 F at 2.40 Å and 6 Se at 3.15 Å", "Se": "6 Np at 3.15 Å", "F": "3 Np at 2.40 Å"}, "lowest_mixture_of_other_formulas": [{"formula": "Np2Se3", "space_group": "Pnma", "share_of_atoms": 0.556, "formation_energy_eV_per_atom": -1.964, "structure_is_by_analogy": true}, {"formula": "NpF3", "space_group": "P6_3cm", "share_of_atoms": 0.444, "formation_energy_eV_per_atom": -4.219, "structure_is_by_analogy": true}], "energy_above_that_mixture_meV_per_atom": -2}, "structure": {"cell": {"a": 4.148, "c": 4.093}, "sites": [["Np", "1a", 0, 0, 0], ["Se", "1d", "1/3", "2/3", 0.5], ["F", "1e", "2/3", "1/3", 0]], "relaxed_in": "r²SCAN", "before_relaxation": {"source": "a calculated one from the Alexandria database", "left_out_as_compressed": true, "compared_with": "the relaxed cell, which is over 3% larger"}}, "notes_on_the_results": {"notes": ["Through its 6 Se and 3 F, Np shares faces with 8 Np, and corners with 12 Np.", "In its magnetic order, a distortion shifts atoms by up to 0.03 Å, which is averaged out in the structure that is given. Before that averaging, Np has 3 F (1 at 2.37 and 2 at 2.41 Å).", "Its gap is called direct or indirect in the zone of the magnetic cell, which is 4 times as large as the crystal's primitive cell and folds its bands. r²SCAN puts the filled 5f levels of neptunium too high and the empty ones too low, so the real gap may be much wider than r²SCAN's."]}, "run_times": {"relaxation_and_ground_state": ["The learned potential PET-OMat, first guess at the structure, which DFT may not use (3 atoms): 10 s on 4 vCPUs (Intel Xeon).", "r²SCAN single point, 8 runs (spin-polarised): from 18 s (3 atoms, 6×6×6 k-mesh) to 3.5 min (12 atoms, 168 k-points) on 4 vCPUs (Intel Xeon), summing to 9.8 min.", "r²SCAN single point, 3 runs (12 atoms, 360 k-points, spin-polarised, light settings): 66 s to 2.7 min each on 16 vCPUs (Intel Xeon), summing to 5.0 min.", "r²SCAN relaxation (3 atoms, 810 k-points, spin-polarised, 5 steps): 2.7 min on 4 vCPUs (Intel Xeon).", "r²SCAN relaxation, 2 runs (spin-polarised): 48 s (12 atoms, 72 k-points, 6 steps) and 2.5 min (3 atoms, 16×16×16 k-mesh, 4 steps) on 16 vCPUs (Intel Xeon).", "r²SCAN single point with band energies, 2 runs (12 atoms, 168 k-points, spin-polarised): 76 s (bands at 4 k-points) and 1.8 min (bands at 116 k-points) on 16 vCPUs (Intel Xeon).", "r²SCAN single point with band energies (12 atoms, 54 k-points, bands at 11 k-points, spin-polarised): 1.8 min on 4 vCPUs (Intel Xeon).", "r²SCAN+SOC single point with band energies, 2 runs (12 atoms, 54 k-points): 2.6 min (bands at 11 k-points) and 8.5 min (with a search for the band edges over many further k-points) on 16 vCPUs (Intel Xeon).", "Together these used 7.0 vCPU-hours."]}}